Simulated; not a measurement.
{"property": "XPS core-level shifts at a defect", "host": "orthorhombic Si₂N₂O", "formula": "Si2N2O", "space_group": "Cmc2_1", "defect": "O on a site of N", "symbol": "O_N(-1)", "charge": -1, "series": ["Core-level shifts of the host's atoms around native defects in orthorhombic Si₂N₂O"], "method": "Every value is calculated by DFT, and not measured, in the plane-wave PAW program VASP 6.6.1. The cell has 160 sites, on a lattice from r²SCAN in our DFT code, with one mean-value k-point, a cutoff of 410 eV and the PAW files N, O and Si_GW. The start is the lowest state of this charge in an earlier search of many sites, shapes and spins, in r²SCAN and HSE06. Its relaxation is in the meta-GGA r²SCAN, as a closed shell. That state's bonds, charges and core levels are used to choose at most three atoms, within 5.5 Å of the defect. On that structure, r²SCAN, the screened hybrid HSE06 and the GGA PBEsol give each one's binding energy as the difference of two total energies (ΔSCF), without and with a whole core hole. Its electron leaves the cell, the valence electrons relax, and the atoms and the other core electrons are held. The hole has no spin, and there is no spin–orbit coupling. Such an energy holds a constant of the PAW file, so only its shift is given, from a reference in the same supercell. Our own code aligns each cell with the perfect one by its far atoms' core levels, and takes out the potential of a charged defect's images, as Kumagai and Oba's point charges (Phys. Rev. B 89, 195205) in the crystal's calculated static permittivity. Bader charges are from critic2, with the smooth valence density summed in the whole density's basins, so they can differ from all-electron ones. The warm-ups start from neutral atoms' density, which in a charged cell draws a harmless warning from VASP's mixer (BRMIX).", "definitions": "A positive shift is to a higher binding energy. It's that between two peaks of one sample, with one Fermi level, in the limit of few defects. A defect that moves the Fermi level also moves all the peaks together, which isn't counted. A charged defect's own potential is counted, with no screening by free carriers or by a nearby defect of the other sign. The initial-state part is from the Kohn–Sham core level in the ground state, and the screening part is the rest, which is negative where the electrons screen the hole better than at the reference. The final state is the one that an SCF with a closed shell reached, and there are no satellites, widths or intensities. Few atoms lie beside a dilute defect, so a shift doesn't show that its peak could be seen. A small v is a vacancy.", "lab_check": "This method missed its lab check, whose mark was a mean miss of 25%. On 36 shifts of a host's atom with one or two known bonds changed, r²SCAN's mean miss was 0.63 eV, or 56% of the measured shifts' mean size (59% in HSE06 and 52% in PBEsol). Of the 34 that were measured at 0.3 eV or more, it gave 33 the right sign and 1 almost no shift, but it gave the smaller shift of Si–H in silicon the wrong sign. All are lines of O, C, Si, Ge or As, so no metal's line was checked, and none was measured at a lone defect in a bulk crystal. They are of the same bond at a surface, at an interface or in a film, where its strain, screening and charge differ. Our shift was too large in 13 of the 14 where our defect was charged (mostly O–H), and too small in 15 of the 22 where it was neutral. On 6 shifts between two forms of a guest, mostly in heavily doped or implanted samples, r²SCAN's mean miss was 2.55 eV (89%), with every sign right. Most of that miss is from two shifts in SiO₂ between forms of opposite charge, which it made about 2.5 times too large.", "known_error": "In our tests in r²SCAN, a cell about twice as large moved 35 shifts at 16 charged defects by a mean 0.02 eV (1.5% of their mean size) and at most 0.08, and 12 shifts at 6 neutral ones by a mean 0.04 eV (6%) and at most 0.15, at a deep defect in silicon. A cutoff of 600 eV with harder PAW files for the light elements moved 20 shifts by a mean 0.01 eV (0.7%). Like atoms' core levels in the perfect cells differ by up to 0.04 eV, and mostly by under 0.01, so a shift of under 0.1 eV means little. Searching 61 defects again, with three times the random moves, found a lower state at 7 of their 183 stable charges (4%).", "notes": ["Any electrons in the empty site are counted in its neighbours' Bader charges, and can be shared out unevenly among like atoms, so only their sum is reliable.", "In our tests on a few gas molecules, the frozen core of this PAW file for Si made Si 2p shifts about 10% larger than all-electron ΔSCF's in PySCF with bonds to F or Cl, and about 20% with bonds to O."], "lines": [{"line": "O 1s", "atom": "O1", "which": "part of the defect itself, on no site of O's own or sharing one", "neighbours_in_r²SCAN": "2 Si at 1.59 to 1.70 Å", "Bader_charge_in_r²SCAN_e": -1.65, "against": "the line of O in the perfect crystal", "shift_eV": {"r²SCAN": -1.87, "HSE06": -1.86, "PBEsol": -1.77}, "agreement_between_methods": "The three methods agree on the sign. They span 0.10 eV, or 5% of their mean size.", "parts_in_r²SCAN_eV": {"initial_state": -1.7, "screening": -0.17}, "alignment_and_images_included_in_r²SCAN_eV": -0.53, "reference_sites_in_r²SCAN": [{"neighbours": "2 Si at 1.63 Å", "Bader_charge_e": -1.64}]}, {"line": "Si 2p", "atom": "Si2", "which": "the Si whose bonds the defect changes most, or one of several such, which is on or near a site of its own, 1.4 Å from the nearest part of the defect", "neighbours_in_r²SCAN": "2 O at 1.70 to 1.71 Å, 2 N at 1.83 to 1.85 Å and 1 Si at 2.49 Å", "Bader_charge_in_r²SCAN_e": 2.77, "against": "the line of Si in the perfect crystal", "shift_eV": {"r²SCAN": -1.17, "HSE06": -1.14, "PBEsol": -1.12}, "agreement_between_methods": "The three methods agree on the sign. They span 0.05 eV, or 4% of their mean size.", "parts_in_r²SCAN_eV": {"initial_state": -0.76, "screening": -0.41}, "alignment_and_images_included_in_r²SCAN_eV": -0.52, "reference_sites_in_r²SCAN": [{"neighbours": "1 O at 1.63 Å and 3 N at 1.72 to 1.73 Å", "Bader_charge_e": 3.13}]}, {"line": "Si 2p", "atom": "Si4", "which": "of the Si at and around the defect, the one with the largest initial-state shift, which is on or near a site of its own, 1.6 Å from the nearest part of the defect", "neighbours_in_r²SCAN": "1 O at 1.65 Å, 2 N at 1.75 to 1.80 Å and 1 Si at 2.49 Å", "Bader_charge_in_r²SCAN_e": 2.02, "against": "the line of Si in the perfect crystal", "shift_eV": {"r²SCAN": -1.77, "HSE06": -1.73, "PBEsol": -1.63}, "agreement_between_methods": "The three methods agree on the sign. They span 0.14 eV, or 8% of their mean size.", "parts_in_r²SCAN_eV": {"initial_state": -1.32, "screening": -0.45}, "alignment_and_images_included_in_r²SCAN_eV": -0.52, "reference_sites_in_r²SCAN": [{"neighbours": "1 O at 1.63 Å and 3 N at 1.72 to 1.73 Å", "Bader_charge_e": 3.13}]}], "structure_in_r²SCAN": {"shape": "One O lies between the sites, with 2 Si at 1.59 to 1.70 Å. A 3-fold site of N is empty, 1.25 Å from the O.", "largest_force_eV_per_Å": 0.03, "triplet_above_the_closed_shell_at_this_structure_and_k_point_eV": 3.78, "nearest_and_most_shifted_atoms": {"columns": "atom, x, y and z (Å from the defect's middle), Bader charge (e), and initial-state shift (eV; N 1s, O 1s and Si 2p) from its own site in the perfect crystal, or for one of the defect's own atoms from its reference", "rows": ["O1 0.536 0.319 0.044 -1.65 -1.70", "Si2 -0.208 -0.526 1.324 +2.77 -0.76", "Si3 0.149 1.555 -0.875 +3.15 -0.93", "Si4 -1.458 -1.563 -0.569 +2.02 -1.32", "O5 1.342 -0.952 1.907 -1.61 -1.22", "O6 1.643 2.189 -1.004 -1.62 -0.89", "N7 -0.618 0.955 2.316 -2.29 -0.89", "N8 -1.025 2.514 -0.056 -2.31 -0.55", "N9 -1.046 -1.680 -2.322 -2.29 -0.50", "O10 -3.076 -1.243 -0.511 -1.65 -0.78", "N11 -0.497 1.115 -2.426 -2.31 -0.58", "N12 3.277 -0.244 -0.075 -2.29 -0.41", "Si13 3.035 1.311 -0.854 +3.11 -0.46", "N14 -1.104 -1.762 2.366 -2.28 -1.20", "Si15 2.864 -0.468 1.604 +3.11 -0.60", "N16 -1.211 -3.212 -0.026 -2.31 -0.92", "Si17 -1.501 -3.270 1.664 +3.12 -0.92"]}, "primitive_cell_Å": ["0.0000 0.0000 4.8559", "4.4423 2.7505 0.0000", "-4.4423 2.7505 0.0000"], "supercell_matrix": [[-2, 2, 1], [-2, -2, -1], [0, -2, 1]], "nearest_image_Å": 13.5}, "run_times": ["r²SCAN relaxation in VASP, with core levels and a triplet's single point (160 atoms): 764 s on 16 vCPUs (AMD EPYC).", "r²SCAN relaxation of the perfect cell in VASP, with core levels (160 atoms): 292 s on 16 vCPUs (AMD EPYC).", "r²SCAN single point in VASP, and its Bader charges in critic2, 2 runs (160 atoms): 289 to 393 s each on 16 vCPUs (AMD EPYC).", "r²SCAN single points without a core hole and with each, in VASP, from a semilocal warm-up, 3 runs (160 atoms): 330 to 815 s each on 16 vCPUs (AMD EPYC).", "HSE06 single point without a core hole, in VASP, from a semilocal warm-up, 2 runs (160 atoms): 838 to 985 s each on 16 vCPUs (AMD EPYC).", "HSE06 single point with a core hole, in VASP, from a semilocal warm-up, 5 runs (160 atoms): 564 to 904 s each on 16 vCPUs (AMD EPYC, Intel Xeon).", "PBEsol single points without a core hole and with each, in VASP, from a semilocal warm-up, 3 runs (160 atoms): 157 to 333 s each on 16 vCPUs (AMD EPYC).", "PBEsol single point without a core hole, in VASP, from a semilocal warm-up (160 atoms): 70 s on 16 vCPUs (AMD EPYC)."]}